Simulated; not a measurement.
{"material": "amorphous SiO₂/largely crystalline HfO₂ with an oxide layer of 75% Dy and 25% Na", "family": "dipole layers between amorphous silica and largely crystalline hafnia", "design": {"dopant": "Na", "codopant": "Dy", "share": 75}, "added_cations_1e14_per_cm2": {"Dy": 5.44, "Na": 1.81}, "method": "Learned potentials made this structure. NEP89 quenched the two films, and PET-MAD relaxed them, and then, with every mass set to 25 u, melted the middle of the stack at 5000 K, held it at 3200 K for 4.5 ps, cooled it to 1400 K in 9 ps and then to 100 K, and relaxed it. r²SCAN in our DFT code at 500 eV (PAW, Γ point, dipole correction) then relaxed it for up to 12 steps, towards 0.12 eV/Å. Atoms tagged 0 stayed where the potentials put them, and those tagged 2 moved as one body. The undoped stacks' and crystalline oxides' values were calculated beforehand in our DFT code, with the same PAW files. A threshold shift is the vacuum step of a blank, which is the same stack with a layer of HfO₂, less this stack's. The learned potential is poor for open 4f shells, so it melted Y in place of Dy, and only the DFT relaxation tells the two apart. There Dy is trivalent, with its 4f electrons held in the core, so their levels are left out of the gap.", "check_against_measurements": "This method missed its check: for six elements, differences between mean shifts were 0.32 V off, where 0.25 was allowed and predicting no change gives 0.44. That supports a large change's direction, and not its size. The other quantities are unchecked. Measured with Dy alone, in other stacks: about −0.25 V from a 1 nm cap, of which an unknown share reached the interface (Van Elshocht et al., Journal of Vacuum Science and Technology B 27, 209, 2009). No measured shift was compared for Na.", "limits": "There is no silicon channel, gate metal or fixed charge, and the layer was put at the interface by hand. The potentials have no explicit long-range electrostatics. PET-MAD's energies favour large dipoles more than r²SCAN's do, so it probably exaggerates differences between layers. The slab's free faces can set its gap. The melt's height is fixed by an assumed volume for each oxide, which the added thickness mostly repeats.", "note": "This is one small glass. Its step scatters from glass to glass by 0.6 to 1.2 V, depending on the layer, so only the mean of many is a prediction. A state's shares are as our DFT code divides it among the atoms, and another division would give other shares.", "caution": "Some of these results are doubtful; see the notes after them.", "zero_of_the_shifts": "The blank only adds HfO₂ to HfO₂, which should shift nothing, yet its vacuum step lies 0.26 ± 0.05 V from that of the stack with no layer, for an unknown cause. So the zero of these shifts is unsure by about that much, and those from the blank were mostly more negative than the measured ones.", "threshold_shift_of_all_cells_V": {"mean": -0.84, "standard_error": 0.089, "cells": 127, "mean_from_the_stack_with_no_layer": -0.579}, "r2SCAN": {"vacuum_step_hafnia_less_silica_eV": 1.558, "slab_gap_eV": 2.485, "highest_filled_state_shares": {"O": 0.93, "Si": 0.0, "Hf": 0.06, "Dy": 0.01, "Na": 0.0}, "lowest_empty_state_shares": {"O": 0.68, "Si": 0.25, "Hf": 0.0, "Dy": 0.0, "Na": 0.07}, "threshold_shift_V": -2.556, "largest_force_left_eV_per_angstrom": 0.27, "dopants": {"Dy": {"effective_coordination_number": 4.68, "oxygen_bond_angstrom": 2.221, "share_of_its_oxygens_on_Si": 0.33, "share_of_its_oxygens_on_Hf": 0.77}, "Na": {"effective_coordination_number": 3.65, "oxygen_bond_angstrom": 2.311, "share_of_its_oxygens_on_Si": 0.62, "share_of_its_oxygens_on_Hf": 0.38}}, "Si_O_Si_bridges": 44, "oxygens_on_one_Si": 8, "O_O_bonds": 0}, "structure_from_the_learned_potentials": {"cell_angstrom": [10.5, 10.5, 29.0], "elements": "O O Si Si Si Si O Si O O O Si O O O O O O O O Si Si Si Si O O O O O O O Si O O O O O O Si O Si O O O Si Si Si Si O O Si Si Si O O O Si O O O O O O Si Si Si O O O O O O Hf O O O Hf O Hf O O Hf Hf O Hf O O O O Hf O Hf Hf O O O O O O O O O O O O O O O O Hf O O Hf Hf O Hf O O O O Hf Hf Hf O Hf Hf Hf Hf O O O O O O Hf O O O O Hf Hf O O Hf O Dy O O O O O Dy O Na Dy Na O Dy O Dy O Dy", "tags": "010000111110011101010010010000100010011011011011111011111011000100110000112111222221222122211122112221212111111212222112121212211211222112112121111111111111111111", "positions_angstrom": [[1.488, 1.186, 6.974], [3.865, 1.371, 10.145], [5.208, 3.607, 6.318], [2.001, 6.512, 8.539], [0.108, 1.765, 7.668], [2.524, 10.424, 6.748], [0.335, 3.444, 11.136], [8.214, 0.75, 12.125], [3.271, 2.203, 12.701], [3.522, 10.098, 12.143], [7.422, 1.957, 11.385], [10.142, 4.735, 7.968], [2.964, 9.984, 8.266], [9.979, 8.399, 9.837], [4.766, 9.413, 10.009], [7.85, 0.455, 13.614], [0.076, 7.246, 5.174], [3.824, 5.103, 12.828], [6.92, 10.474, 6.186], [7.884, 8.453, 15.847], [5.449, 0.636, 6.52], [6.545, 5.991, 6.459], [4.555, 5.926, 11.697], [3.738, 6.014, 6.183], [5.057, 3.62, 7.934], [6.573, 3.806, 10.044], [7.717, 6.801, 5.703], [5.443, 2.107, 5.841], [2.614, 6.814, 5.35], [1.752, 9.341, 5.816], [1.911, 7.204, 9.969], [5.653, 4.68, 8.997], [9.348, 0.839, 7.159], [1.266, 7.563, 7.542], [7.569, 7.723, 10.566], [9.539, 5.99, 7.147], [3.376, 6.123, 7.768], [5.939, 8.907, 12.3], [9.74, 4.633, 10.836], [9.103, 8.836, 6.289], [6.97, 7.657, 12.093], [0.006, 1.618, 9.295], [10.342, 3.314, 7.188], [9.832, 1.171, 12.028], [7.062, 3.54, 11.619], [9.23, 7.217, 6.103], [3.174, 1.119, 11.611], [8.845, 7.796, 14.731], [4.643, 5.38, 10.118], [9.234, 4.444, 9.288], [0.295, 1.858, 10.88], [4.172, 0.146, 9.145], [4.504, 8.937, 11.542], [8.469, 4.382, 11.805], [10.331, 6.084, 11.122], [2.216, 9.858, 14.804], [0.524, 7.519, 10.782], [7.96, 9.428, 8.383], [1.577, 0.939, 11.252], [8.193, 10.151, 10.904], [6.523, 4.466, 5.892], [3.907, 4.44, 5.755], [3.986, 0.092, 6.0], [8.441, 8.913, 9.886], [1.427, 7.761, 5.926], [8.323, 10.082, 6.957], [6.133, 6.267, 12.164], [3.903, 7.456, 11.671], [5.176, 6.732, 5.992], [1.083, 5.178, 8.579], [6.45, 5.825, 8.11], [5.37, 0.556, 8.14], [7.344, 1.316, 19.637], [2.115, 4.573, 15.329], [7.492, 4.264, 22.004], [8.068, 7.615, 13.261], [3.61, 0.348, 16.078], [2.573, 9.405, 17.314], [7.493, 8.045, 23.382], [0.497, 6.799, 21.801], [3.992, 4.27, 22.013], [5.743, 5.381, 22.287], [3.99, 8.048, 23.388], [9.456, 5.244, 20.171], [5.743, 0.137, 22.295], [0.492, 4.269, 22.013], [9.242, 1.499, 23.775], [5.323, 9.598, 15.97], [2.241, 1.504, 23.783], [3.992, 2.8, 23.406], [5.742, 1.501, 23.773], [0.49, 6.894, 19.561], [7.695, 6.511, 19.581], [1.94, 5.23, 20.24], [2.242, 9.196, 23.819], [2.242, 3.949, 23.826], [2.289, 7.783, 19.623], [10.089, 8.844, 14.57], [9.239, 3.945, 23.824], [0.495, 9.523, 22.003], [3.985, 1.551, 21.82], [7.154, 8.088, 18.443], [2.241, 6.754, 23.766], [10.438, 0.153, 16.95], [7.491, 1.547, 21.818], [1.434, 7.08, 15.661], [4.127, 3.669, 19.161], [4.58, 7.65, 18.178], [7.568, 0.659, 17.701], [6.034, 7.89, 16.747], [6.271, 3.727, 12.971], [3.98, 6.799, 21.802], [3.767, 1.847, 19.614], [0.494, 8.046, 23.388], [5.744, 9.192, 23.814], [2.242, 0.142, 22.3], [7.492, 9.519, 21.996], [9.256, 7.811, 19.951], [5.93, 5.728, 20.18], [3.99, 9.524, 22.003], [0.543, 5.357, 16.121], [0.492, 2.8, 23.407], [8.217, 3.651, 17.569], [9.243, 6.749, 23.755], [0.976, 8.876, 16.267], [9.242, 5.38, 22.287], [2.242, 5.386, 22.292], [3.465, 9.244, 19.047], [5.584, 0.514, 20.15], [5.745, 3.946, 23.825], [7.019, 3.116, 19.012], [9.694, 2.722, 18.706], [5.74, 6.752, 23.753], [0.494, 1.551, 21.82], [7.492, 2.798, 23.403], [2.557, 0.145, 20.17], [8.976, 0.228, 20.119], [9.241, 9.19, 23.813], [10.076, 3.457, 16.286], [0.507, 3.791, 19.796], [9.244, 0.136, 22.296], [0.101, 7.989, 17.827], [7.49, 6.793, 21.799], [0.655, 1.983, 17.201], [0.634, 5.236, 18.152], [0.859, 10.024, 13.211], [1.745, 2.438, 18.907], [4.11, 0.708, 18.017], [7.968, 5.556, 17.791], [5.771, 6.326, 15.512], [0.89, 8.33, 12.071], [3.62, 3.37, 14.409], [4.857, 1.686, 15.227], [3.249, 6.626, 14.509], [8.962, 9.416, 18.383], [7.19, 1.609, 9.203], [7.285, 3.253, 15.825], [6.842, 0.875, 15.617], [9.233, 6.216, 15.065], [3.952, 5.808, 19.414], [2.223, 1.86, 15.974], [7.187, 5.033, 14.581]]}, "structure_after_r2SCAN": {"cell_angstrom": [10.5, 10.5, 29.0], "elements": "O O Si Si Si Si O Si O O O Si O O O O O O O O Si Si Si Si O O O O O O O Si O O O O O O Si O Si O O O Si Si Si Si O O Si Si Si O O O Si O O O O O O Si Si Si O O O O O O Hf O O O Hf O Hf O O Hf Hf O Hf O O O O Hf O Hf Hf O O O O O O O O O O O O O O O O Hf O O Hf Hf O Hf O O O O Hf Hf Hf O Hf Hf Hf Hf O O O O O O Hf O O O O Hf Hf O O Hf O Dy O O O O O Dy O Na Dy Na O Dy O Dy O Dy", "tags": "010000111110011101010010010000100010011011011011111011111011000100110000112111222221222122211122112221212111111212222112121212211211222112112121111111111111111111", "positions_angstrom": [[1.488, 1.186, 6.974], [3.846, 1.412, 10.049], [5.208, 3.607, 6.318], [2.001, 6.512, 8.539], [0.108, 1.765, 7.668], [2.524, 10.424, 6.748], [0.51, 3.639, 11.029], [8.363, 0.818, 12.013], [3.59, 2.429, 12.482], [3.733, 10.24, 12.116], [7.306, 1.95, 11.537], [10.142, 4.735, 7.968], [2.964, 9.984, 8.266], [10.03, 8.393, 9.626], [4.835, 9.44, 9.981], [8.346, 0.238, 13.477], [0.076, 7.246, 5.174], [3.892, 5.156, 12.72], [6.92, 10.474, 6.186], [8.065, 8.262, 15.656], [5.449, 0.636, 6.52], [6.545, 5.991, 6.459], [4.577, 5.994, 11.593], [3.738, 6.014, 6.183], [5.057, 3.62, 7.934], [6.564, 3.819, 10.082], [7.717, 6.801, 5.703], [5.443, 2.107, 5.841], [2.614, 6.814, 5.35], [1.752, 9.341, 5.816], [1.933, 7.215, 9.963], [5.653, 4.68, 8.997], [9.348, 0.839, 7.159], [1.266, 7.563, 7.542], [7.66, 7.805, 10.497], [9.539, 5.99, 7.147], [3.376, 6.123, 7.768], [6.058, 8.914, 12.261], [9.802, 4.737, 10.826], [9.103, 8.836, 6.289], [7.041, 7.632, 11.995], [0.149, 1.68, 9.281], [10.342, 3.314, 7.188], [9.86, 1.479, 11.885], [7.084, 3.59, 11.668], [9.23, 7.217, 6.103], [3.295, 1.22, 11.592], [9.018, 7.63, 14.526], [4.594, 5.401, 10.025], [9.238, 4.508, 9.293], [0.456, 2.044, 10.84], [4.172, 0.146, 9.145], [4.603, 9.003, 11.538], [8.556, 4.331, 11.778], [10.317, 6.224, 11.125], [2.303, 9.803, 14.456], [0.538, 7.65, 10.719], [7.96, 9.428, 8.383], [1.666, 1.116, 11.374], [8.36, 10.297, 10.736], [6.523, 4.466, 5.892], [3.907, 4.44, 5.755], [3.986, 0.092, 6.0], [8.538, 8.963, 9.828], [1.427, 7.761, 5.926], [8.323, 10.082, 6.957], [6.185, 6.275, 11.898], [3.958, 7.539, 11.619], [5.176, 6.732, 5.992], [1.083, 5.178, 8.579], [6.45, 5.825, 8.11], [5.37, 0.556, 8.14], [7.394, 0.945, 19.247], [2.487, 4.456, 15.303], [7.591, 4.035, 21.562], [8.176, 7.509, 13.103], [3.773, 0.229, 15.688], [2.87, 9.24, 16.948], [7.592, 7.816, 22.94], [0.596, 6.569, 21.359], [4.091, 4.041, 21.571], [5.842, 5.152, 21.845], [4.09, 7.819, 22.946], [9.508, 4.961, 19.709], [5.842, -0.092, 21.853], [0.592, 4.04, 21.571], [9.341, 1.27, 23.333], [5.474, 9.435, 15.587], [2.34, 1.275, 23.341], [4.091, 2.571, 22.964], [5.842, 1.272, 23.331], [0.691, 6.739, 19.18], [7.817, 6.286, 19.168], [2.068, 5.038, 19.805], [2.342, 8.967, 23.377], [2.341, 3.72, 23.384], [2.472, 7.656, 19.243], [10.25, 8.646, 14.391], [9.338, 3.715, 23.382], [0.594, 9.294, 21.561], [4.084, 1.322, 21.378], [7.283, 7.905, 18.135], [2.34, 6.525, 23.324], [10.669, 0.02, 16.451], [7.59, 1.317, 21.376], [1.646, 6.916, 15.248], [4.288, 3.548, 18.637], [4.736, 7.507, 17.848], [7.692, 0.363, 17.327], [6.149, 7.773, 16.455], [6.353, 3.854, 13.044], [4.079, 6.57, 21.36], [3.845, 1.778, 19.184], [0.593, 7.817, 22.946], [5.844, 8.963, 23.372], [2.342, -0.087, 21.858], [7.592, 9.29, 21.554], [9.403, 7.563, 19.511], [6.058, 5.505, 19.74], [4.09, 9.294, 21.561], [0.795, 5.191, 15.797], [0.591, 2.57, 22.965], [8.378, 3.382, 17.335], [9.343, 6.52, 23.313], [1.269, 8.679, 15.95], [9.341, 5.151, 21.845], [2.341, 5.157, 21.85], [3.705, 9.158, 18.76], [5.622, 0.098, 19.698], [5.844, 3.717, 23.383], [7.195, 2.808, 18.742], [9.929, 2.469, 18.268], [5.84, 6.523, 23.311], [0.593, 1.322, 21.378], [7.591, 2.568, 22.961], [2.628, 0.006, 19.726], [9.082, -0.024, 19.682], [9.34, 8.96, 23.371], [10.296, 3.315, 15.832], [0.629, 3.61, 19.412], [9.343, -0.093, 21.854], [0.317, 7.819, 17.448], [7.59, 6.564, 21.357], [0.864, 1.847, 16.764], [0.717, 5.088, 17.786], [0.627, 10.227, 13.268], [1.925, 2.328, 18.494], [4.255, 0.656, 17.614], [7.966, 5.295, 17.265], [5.845, 6.186, 15.278], [0.796, 8.704, 11.844], [4.037, 3.391, 14.28], [5.089, 1.5, 14.841], [3.614, 6.544, 14.476], [9.128, 9.168, 17.943], [7.04, 1.539, 9.368], [7.472, 2.925, 15.626], [7.023, 0.664, 15.304], [9.439, 6.066, 14.798], [4.082, 5.684, 19.009], [2.434, 1.766, 15.542], [7.459, 4.916, 14.735]]}, "notes_on_the_results": {"known_limit": "Where our DFT code holds a lanthanide's 4f shell in the core, it uses pslibrary's PAW files with an added f projector. That projector was set by agreement with VASP, so a repeat in VASP isn't wholly independent. "}, "run_times": ["melt and quench of 2 cells with the learned potential PET-MAD, 64 runs (162 atoms): 2,286 to 7,151 s each on 4 vCPUs (AMD EPYC, Intel Xeon).", "r²SCAN relaxation in our DFT code, 127 runs (162 atoms): 120 to 1,140 s each on 16 vCPUs (AMD EPYC, Intel Xeon).", "HSE06 single point in our DFT code, 4 runs (162 atoms): 818 to 1,476 s each on 16 vCPUs (Intel Xeon)."]}